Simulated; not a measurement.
{"material": "amorphous Si₇₃Ba₁₇Al₁₀ oxynitride with 63% N", "family": "silicate glasses and oxynitrides", "design": {"base": "Si", "second": "Al", "second_percent": 10, "third": "Ba", "third_percent": 17, "fourth": null, "fourth_percent": 0, "nitrogen": 63}, "nominal_atomic_percent": {"Al": 4.25, "Ba": 7.22, "N": 36.23, "O": 21.28, "Si": 31.02}, "method": "One cell of this glass, which learned potentials quenched from the melt and DFT then relaxed. One cell's values scatter about the glass's. Springs kept the hot anions from pairing. So fast a quench leaves more disorder than a real glass has, and the composition may really crystallise or unmix. VASP then calculated the cells in r²SCAN+rVV10 at one k-point, without spin. A cell counts as relaxed if no force is over 0.15 eV/Å. A learned potential proposes how the ions follow a strain or a field, and directions in which it slides are pinned. That can leave one cell's modulus a fifth too high. The moduli are Voigt's averages, an upper bound. Neighbours are counted within 1.32 times the cation's usual distance to its three nearest anions, and their means are over the cations. The mean bond length averages each kind of bond's median. The formation energy is from the elements' crystals and molecules, whose runs had their own cutoff and k-meshes, with no correction. The electrons' responses are plain r²SCAN's. The spectrum is of independent electrons on a finer mesh, with the empty bands raised by HSE06's shift. Tauc's line is fitted where α is 30,000 to 200,000 per cm, and no gap is given where it ends well below the cells' lowest transitions. The index is at 633 nm, from ε∞ in a finite field, with that spectrum's dispersion.", "check_against_measurements": {"summary": "Against measurements on dense films and bulk glasses of oxides and oxynitrides, this method's mean error, and its root-mean-square error in a change, were: density 1% low and 5% (45 cases); Young's modulus 18% low and 21% (29 cases); index 1% high and 3% (34 cases); dielectric constant κ 3% low and 37% (76 cases); Tauc gap 13% low and 23% (31 cases, and 1 with no value). Over amorphous materials of all sorts, they were 1% high and 2% for 50 bond lengths, and 1% high and 13% for 53 coordination numbers. No formation energy or thermal conductivity was compared.", "properties": {"density": {"bar": "met", "least_change_taken_as_resolved": "12%"}, "Young's modulus": {"bar": "missed, with an error in a change of 21% (23% among films), against a bar of 11% and 64% for predicting no change", "least_change_taken_as_resolved": "26%"}, "refractive index": {"bar": "missed, with an error in a change of 4.1% among films, against a bar of 3.5% and 19% for predicting no change", "least_change_taken_as_resolved": "7%"}, "dielectric constant κ": {"bar": "missed, with an error in a change of 37% (45% among films), against a bar of 15% and 90% for predicting no change", "least_change_taken_as_resolved": "57%"}, "Tauc gap": {"bar": "missed, with an error in a change of 23%, against a bar of 9% and 39% for predicting no change", "least_change_taken_as_resolved": "26%"}, "mean bond length": {"bar": "missed, with an error in a change of 2.7% among films, against a bar of 2% and 22% for predicting no change", "least_change_taken_as_resolved": "4%"}, "mean coordination number": {"bar": "missed, with an error in a change of 13% (15% among films), against a bar of 10% and 69% for predicting no change", "least_change_taken_as_resolved": "17%"}}}, "atoms_in_the_cell": {"Al": 4, "Ba": 7, "N": 36, "O": 21, "Si": 31}, "density_g_per_cm3": 3.615, "youngs_modulus_gpa": 161.573, "mean_coordination": 4.81, "mean_bond_length_angstrom": 2.111, "formation_energy_ev_per_atom": -1.866, "bulk_modulus_gpa": 112.352, "shear_modulus_gpa": 64.1, "failures": [], "structure_from_the_learned_potential": {"cubic_cell_side_angstrom": 10.856, "positions_angstrom": {"Al": [[0.105, 6.036, 0.699], [2.699, 3.645, 4.323], [7.915, 9.639, 4.543], [6.226, 3.921, 0.343]], "Ba": [[7.447, 4.759, 4.247], [10.645, 4.742, 6.746], [4.005, 6.135, 6.991], [0.085, 2.934, 2.387], [9.521, 7.964, 9.243], [4.374, 9.823, 9.546], [0.053, 1.046, 9.304]], "N": [[1.642, 5.755, 8.537], [1.248, 5.531, 2.072], [7.848, 9.082, 6.448], [5.075, 2.45, 0.327], [3.724, 6.227, 1.378], [8.964, 8.278, 3.861], [8.026, 4.452, 0.557], [4.1, 3.091, 7.438], [2.17, 7.731, 3.624], [1.045, 7.388, 10.572], [6.186, 7.102, 5.284], [5.658, 4.463, 2.15], [4.837, 7.602, 3.019], [9.373, 6.88, 1.193], [10.755, 4.46, 10.554], [8.759, 2.447, 9.626], [8.376, 0.361, 3.612], [8.259, 0.875, 6.338], [1.586, 9.973, 5.563], [6.307, 1.501, 8.554], [5.431, 1.614, 2.932], [10.321, 10.029, 7.483], [1.274, 3.176, 8.372], [9.915, 0.816, 1.304], [4.527, 3.696, 4.632], [7.235, 0.836, 0.633], [0.05, 8.916, 1.887], [0.152, 7.639, 6.091], [5.379, 1.11, 5.693], [6.491, 3.225, 6.667], [5.989, 4.485, 9.329], [2.589, 3.931, 10.782], [3.625, 10.435, 3.647], [8.784, 5.177, 8.752], [3.081, 3.565, 2.534], [2.862, 9.02, 1.29]], "O": [[2.79, 1.237, 0.998], [3.172, 1.586, 9.403], [8.287, 9.422, 1.586], [6.788, 6.796, 7.807], [4.737, 10.646, 1.205], [1.465, 0.169, 2.573], [2.001, 2.128, 4.803], [0.988, 10.206, 0.06], [10.653, 1.036, 5.279], [7.222, 6.768, 10.261], [2.07, 1.076, 7.105], [3.599, 7.546, 9.175], [6.083, 9.756, 4.251], [8.194, 10.643, 8.912], [10.503, 6.14, 4.036], [1.908, 5.141, 4.751], [9.133, 2.921, 4.47], [8.656, 6.498, 5.9], [3.961, 8.575, 5.44], [1.559, 8.576, 8.125], [6.852, 6.638, 1.901]], "Si": [[9.828, 7.335, 4.992], [3.391, 2.378, 0.006], [7.214, 5.689, 8.967], [0.651, 9.054, 6.787], [9.106, 4.052, 10.031], [9.1, 1.361, 4.84], [7.357, 7.439, 6.396], [8.713, 10.324, 7.287], [2.005, 7.276, 9.113], [5.114, 0.35, 4.151], [1.264, 6.231, 3.667], [2.689, 9.201, 4.554], [6.763, 1.495, 6.799], [3.092, 10.714, 1.956], [1.283, 8.702, 0.699], [3.308, 7.681, 2.271], [7.658, 1.223, 9.713], [2.643, 2.329, 8.008], [4.732, 3.256, 2.941], [7.919, 6.139, 0.783], [9.354, 8.303, 2.185], [8.434, 0.212, 1.818], [2.709, 4.822, 1.432], [5.294, 8.22, 4.506], [5.296, 6.167, 2.133], [1.378, 0.847, 5.613], [5.664, 1.135, 1.252], [4.952, 2.792, 5.948], [0.264, 10.598, 1.586], [5.725, 3.178, 8.28], [1.363, 4.394, 9.536]]}}, "structure_relaxed_by_dft": {"cubic_cell_side_angstrom": 10.85, "positions_angstrom": {"Al": [[0.109, 6.025, 0.716], [2.714, 3.646, 4.332], [7.909, 9.637, 4.534], [6.214, 3.925, 0.345]], "Ba": [[7.483, 4.805, 4.208], [10.608, 4.69, 6.706], [4.021, 6.095, 6.992], [0.158, 2.88, 2.427], [9.591, 7.871, 9.139], [4.355, 9.869, 9.495], [0.058, 1.016, 9.284]], "N": [[1.626, 5.76, 8.513], [1.238, 5.513, 2.09], [7.825, 9.099, 6.448], [5.056, 2.462, 0.333], [3.714, 6.221, 1.373], [8.961, 8.268, 3.871], [8.014, 4.448, 0.55], [4.088, 3.091, 7.437], [2.168, 7.718, 3.619], [1.067, 7.362, 10.575], [6.194, 7.093, 5.27], [5.659, 4.472, 2.163], [4.835, 7.593, 3.013], [9.372, 6.862, 1.213], [10.737, 4.48, 10.531], [8.778, 2.424, 9.639], [8.365, 0.374, 3.626], [8.277, 0.906, 6.362], [1.597, 9.965, 5.564], [6.311, 1.506, 8.569], [5.425, 1.616, 2.933], [10.321, 10.029, 7.469], [1.252, 3.173, 8.359], [9.901, 0.815, 1.304], [4.535, 3.691, 4.636], [7.225, 0.846, 0.645], [0.041, 8.909, 1.873], [0.168, 7.625, 6.109], [5.391, 1.107, 5.697], [6.482, 3.228, 6.684], [5.967, 4.49, 9.333], [2.56, 3.931, 10.779], [3.624, 10.429, 3.641], [8.757, 5.123, 8.71], [3.083, 3.572, 2.538], [2.853, 9.017, 1.291]], "O": [[2.759, 1.253, 1.007], [3.152, 1.599, 9.402], [8.268, 9.421, 1.61], [6.77, 6.783, 7.792], [4.709, 10.658, 1.184], [1.45, 0.175, 2.577], [2.003, 2.134, 4.805], [0.986, 10.197, 0.055], [10.653, 1.033, 5.261], [7.265, 6.767, 10.225], [2.078, 1.079, 7.097], [3.615, 7.549, 9.144], [6.081, 9.75, 4.247], [8.213, 10.638, 8.916], [10.494, 6.131, 4.052], [1.903, 5.128, 4.765], [9.141, 2.94, 4.481], [8.66, 6.52, 5.927], [3.967, 8.564, 5.434], [1.537, 8.587, 8.154], [6.833, 6.646, 1.86]], "Si": [[9.834, 7.34, 5.003], [3.373, 2.39, 0.012], [7.2, 5.673, 8.947], [0.664, 9.055, 6.786], [9.099, 4.036, 10.021], [9.093, 1.37, 4.847], [7.344, 7.449, 6.398], [8.71, 10.328, 7.29], [2.018, 7.27, 9.108], [5.108, 0.352, 4.152], [1.265, 6.221, 3.677], [2.69, 9.19, 4.547], [6.767, 1.499, 6.817], [3.082, 10.709, 1.952], [1.28, 8.692, 0.689], [3.306, 7.679, 2.263], [7.658, 1.212, 9.725], [2.63, 2.341, 8.001], [4.732, 3.259, 2.94], [7.923, 6.137, 0.771], [9.344, 8.296, 2.188], [8.42, 0.22, 1.828], [2.698, 4.822, 1.432], [5.297, 8.212, 4.494], [5.284, 6.171, 2.118], [1.384, 0.84, 5.606], [5.65, 1.141, 1.252], [4.955, 2.789, 5.951], [0.252, 10.587, 1.581], [5.709, 3.174, 8.292], [1.344, 4.401, 9.516]]}}, "run_times": ["melt and quench on the learned potential PET-MAD-S 1.6 (with VASP's single points, to correct its pressure), 6 runs (99 to 103 atoms): 6,977 to 12,894 s each on 4 vCPUs (AMD EPYC).", "r²SCAN+rVV10 relaxation in VASP, 6 runs (99 to 103 atoms): 420 to 992 s each on 16 vCPUs (AMD EPYC, Intel Xeon).", "r²SCAN response to a field in VASP, 4 runs (99 to 103 atoms): 1,147 to 1,786 s each on 16 vCPUs (AMD EPYC).", "r²SCAN+rVV10 force constants in VASP, 4 runs (99 to 103 atoms): 534 to 772 s each on 16 vCPUs (AMD EPYC).", "r²SCAN+rVV10 elastic constants in VASP, 6 runs (99 to 103 atoms): 680 to 1,007 s each on 16 vCPUs (AMD EPYC, Intel Xeon).", "HSE06 levels in VASP, 4 runs (99 to 103 atoms): 141 to 213 s each on 16 vCPUs (AMD EPYC, Intel Xeon).", "r²SCAN optical spectrum in VASP, 4 runs (99 to 103 atoms): 518 to 765 s each on 16 vCPUs (AMD EPYC, Intel Xeon)."]}